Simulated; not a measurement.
{"fragment": "SiCl2N(C(CH3)(NCH3))(CH3)", "formula": "SiC4H9N2Cl2", "face": "ScSi(010)", "about": "Part of a network of reactions for the thermal atomic layer deposition of ScSi on itself. The slab was cut from the crystal at rev-vdW-DF2's lattice (a = 3.975, b = 9.870, c = 3.658 Å), and is 7.6 Å thick, with its lowest 50% of atoms held and Sc and Si outermost. In rev-vdW-DF2 it had the lowest surface energy of 26 endings of 9 low-index faces that aren't polar, each in its smallest cell, at chemical potentials midway between those of the film's equilibria with its two neighbouring solids. In rev-vdW-DF2's tests of this slab with Cl, CO and an adatom, a finer k-mesh than the energies' moved an energy of adsorption by up to 0.01 eV (0.6%), a wider cell (where the site was the same) by 0.007 eV (0.3%), and more held layers by 0.02 eV (1.1%), where the percentages are of those energies' mean size. Its low work function can bring the program's warning of density in the vacuum, but 7.5 Å more vacuum moved the energies of HN(CH₃)₂, CH₃ and Br by at most 0.001 eV (0.1% of their binding).", "method": "Plane-wave PAW DFT. rev-vdW-DF2 made the structures and vibrations, from starts that learned potentials proposed, and r²SCAN+rVV10, optB88-vdW and RPBE are single points on those structures. optB88-vdW is close kin to rev-vdW-DF2, so their agreement shows little, and RPBE has no dispersion, so it binds large fragments too weakly. A star marks what is adsorbed. Each fragment is alone in its cell on a clean face, where a film that grows is crowded and rough. Energies are electronic, with no zero-point energy unless they say so. The slab is Sc32Si32, with its lowest 32 atoms held, in a cell of 1.16 nm² by 27.5 Å, with a dipole correction. Its k-mesh is 2×2 shifted for structures and 3×3 for energies, which are extrapolated from a Gaussian smearing of 0.2 eV. Each energy had a search for lower electronic states. rev-vdW-DF2's also tested for a magnet, and the other methods have spin only where it found one. Free molecules and solids were relaxed in rev-vdW-DF2 too, in cells and meshes of their own, and each method has one cutoff for them and the slab. Atoms count as bonded within 1.22 times the sum of their covalent radii plus 0.1 Å, and hollows of different stacking aren't told apart. Wavenumbers are with the slab held still, so by the reduced mass the stretch of a bond to one of its atoms is too low, by up to about half where that atom is much the lighter.", "search": "The learned potential PET-MAD relaxed 112 starts, which were made by docking it at random sites. It then tried 96 changes to the lowest. Another learned potential relaxed 144 more starts. DFT relaxed 5 of the proposed structures.", "known_errors": ["Against 9 binding energies of H, O and small molecules on Ru, Rh and Ir, derived from measurements, the mean absolute error was 0.33 eV (29% of the mean size) in rev-vdW-DF2, 0.49 (43%) in r²SCAN+rVV10, 0.33 (29%) in optB88-vdW and 0.29 (25%) in RPBE. In rev-vdW-DF2, all of them were too strong. RPBE's error is mostly that of NH₃ and two alkanes, which it binds too weakly or not at all. In rev-vdW-DF2, 7 differences between them of over 0.2 eV (0.61 on average) were 25% off, and 100% had the right sign. So rev-vdW-DF2 missed our pass mark (0.2 eV and 25%, with differences under 50% off and 85% right in sign). Trends between faces are barely tested. No measured case had a halogen, a precursor or a large ligand, or was on Mo or a compound.", "A random 75 early fragments were searched again, about three times as hard and from another seed. In rev-vdW-DF2 that found a state over 0.1 eV lower (3% of a mean formation energy) in 6 of them, by at most 0.8 eV. The larger ones among them had had about 50 to 65 starts on PET-MAD, where later ones have 112."], "first_starts_that_became_something_else_on_PET-MAD": {"SiN(C(CH3)(NCH3))(CH3)* + 2 Cl*": 35, "[CH3][N]1[C]2([CH3])[N]([CH3])[Si]12[Cl]* + Cl*": 16, "cyclo[C(CH3)(NCH3)N(CH3)Si]* + 2 Cl*": 12, "[CH3][N]1[Si]2[N]([CH3])[C]12[CH3]* + 2 Cl*": 7, "others": 12}, "formation_energy_eV": {"reaction": "4 CH4(g) + 2 NH3(g) + SiH4(g) + 2 HCl(g) → SiCl2N(C(CH3)(NCH3))(CH3)* + 9.5 H2(g)", "rev-vdW-DF2": -0.43, "r²SCAN+rVV10": 0.11, "optB88-vdW": -0.75, "RPBE": 2.43, "range": "3.18 eV, 342% of their mean size (0.86 eV without RPBE)", "signs": "differ"}, "in_rev-vdW-DF2": {"bonded": "N to 1 Sc (×2); Si to 1 Sc and 1 Si; Cl to 1 Sc", "bonds_to_the_slab_Å": {"N5–Sc(s)": [2.25], "N11–Sc(s)": [2.42], "Si16–Sc(s)": [2.67], "Si16–Si(s)": [2.92], "Cl17–Sc(s)": [2.65]}, "own_bonds_Å": {"C1–N5": 1.47, "N5–C6": 1.3, "C6–C7": 1.5, "C6–N11": 1.42, "N11–C12": 1.49, "N11–Si16": 1.95, "Si16–Cl17": 2.32, "Si16–Cl18": 2.21}, "bader_charge_e": -1.11, "bader_charges_e": {"C1": 0.3, "N5": -1.2, "C6": 0.98, "C7": 0.0, "N11": -1.35, "C12": 0.24, "Si16": 1.21, "Cl17": -0.74, "Cl18": -0.75}, "work_function_eV": {"clean": 2.93, "with_it": 3.16}, "d_band_centre_of_the_bonded_atoms_when_clean_eV": 1.38, "largest_move_of_a_slab_atom_Å": 0.18, "wavenumbers_cm-1": "38 52 62 64 76 102 109 127 128 150 169 179 189 200 224 265 288 305 320 375 397 402 518 559 605 784 931 995 1015 1061 1078 1089 1107 1139 1246 1349 1380 1394 1403 1412 1424 1436 1455 1471 1569 2872 2897 2943 2946 2952 2980 2995 3011 3062", "poses_and_their_eV_above_it_on_the_structures_mesh": [["N to 1 Sc (×2); Si to 1 Sc and 1 Si; Cl to 1 Sc", 0.0], ["N to 1 Sc; Si to 1 Sc; Cl to 1 Sc", 0.3], ["N to 1 Sc; Si to 1 Sc; Cl to 1 Sc", 0.36], ["N to 1 Sc (×2); C to 2 Sc; Si to 1 Sc; Cl to 1 Sc", 0.38], ["N to 1 Sc; Cl to 1 Sc (×2)", 0.53]], "structure_Å": "C1 0.00 0.00 3.00; H2 0.37 0.72 2.25; H3 0.84 -0.28 3.65; H4 -0.76 0.53 3.59; N5 -0.54 -1.17 2.30; C6 -1.13 -2.09 3.00; C7 -1.38 -1.99 4.47; H8 -1.24 -2.97 4.95; H9 -2.42 -1.66 4.67; H10 -0.71 -1.27 4.95; N11 -1.53 -3.29 2.35; C12 -2.74 -3.92 2.93; H13 -2.98 -4.81 2.33; H14 -3.59 -3.21 2.89; H15 -2.61 -4.27 3.97; Si16 -0.10 -4.61 2.13; Cl17 1.80 -3.37 2.63; Cl18 -0.23 -5.43 4.19; Sc(s) -0.17 -0.85 0.10; Sc(s) -2.53 -3.48 0.15; Si(s) 0.09 -3.50 -0.56; Sc(s) 0.26 -6.18 0.01; Sc(s) 2.72 -3.50 0.15"}, "run_times": ["a search for a fragment's poses with the learned potential PET-MAD (82 atoms): 980 s on 16 vCPUs (AMD EPYC).", "relaxations with a learned potential, and not DFT (82 atoms): 37 s on one shared H100.", "rev-vdW-DF2 relaxation of a slab, 6 runs (64 to 82 atoms): 66 to 384 s each on 16 vCPUs (AMD EPYC, Intel Xeon).", "rev-vdW-DF2 single point on a slab, with a search for lower electronic states, 3 runs (64 to 82 atoms): 44 to 457 s each on 16 vCPUs (AMD EPYC, Intel Xeon).", "r²SCAN+rVV10 single point on a slab, with a search for lower electronic states, 2 runs (64 to 82 atoms): 174 to 309 s each on 16 vCPUs (AMD EPYC, Intel Xeon).", "optB88-vdW single point on a slab, with a search for lower electronic states, 2 runs (64 to 82 atoms): 57 to 97 s each on 16 vCPUs (AMD EPYC, Intel Xeon).", "RPBE single point on a slab, with a search for lower electronic states, 2 runs (64 to 82 atoms): 38 to 101 s each on 16 vCPUs (AMD EPYC, Intel Xeon).", "rev-vdW-DF2 force constants of an adsorbate by finite differences in the DFT code, 3 runs (82 atoms): 650 to 1,396 s each on 16 vCPUs (AMD EPYC, Intel Xeon)."]}